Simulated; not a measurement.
{"property": "capture of carriers at a defect's level", "host": "rutile TiO₂", "formula": "TiO2", "space_group": "P4_2/mnm", "defect": "Ag on a site of Ti", "symbol": "Ag_Ti", "level": "(-1/-2)", "series": ["Capture at the levels of Ag_Ti in rutile TiO₂", "Capture at the (-1/-2) level of Ag_Ti in rutile TiO₂, alone and with a neighbouring defect", "Capture at the (-1/-2) level of defects on a site of Ti in rutile TiO₂", "Capture at the (-1/-2) level of Ag on a cation's site, in several hosts"], "method": "Every value is calculated by DFT, and not measured, in our plane-wave PAW DFT code. Each is under its method's name: the screened hybrid HSE06; DD-r²SCAN, which is r²SCAN with a share of 1/ε∞ = 0.143 of unscreened exact exchange; the middle-range hybrid HISS; or plain r²SCAN, whose gap is too narrow. The cell has 144 sites, on r²SCAN's lattice, with one mean-value k-point and smooth cutoffs centred on 510 eV (HSE06 and HISS) and 540 eV (DD-r²SCAN and r²SCAN). Each charge's start came from a search of many sites, shapes and spins in r²SCAN and HSE06. HSE06 relaxed those starts. To find two states that a downhill path joins, one charge's structure is then given the other charge and relaxed. Each method relaxed both states at those spins, and followed each along the line through the minima, with closed shells kept unpolarised. Lower electronic states were searched for at both minima's structures, and not at the other points. The points take a looser SCF tolerance than the default, which moved a test's energy by under 0.2 meV. Where the carrier leaves its orbital on the defect, the difference of the two curves is extended as a straight line. Levels have Kumagai and Oba's correction (Phys. Rev. B 89, 195205), and count from that method's own band edges. The ions beyond the cell are added, as a second vibration that a point charge displaces, to the relaxation energies, Huang–Rhys factors, light, barriers and cross-sections. Cross-sections follow Alkauskas, Yan and Van de Walle (Phys. Rev. B 90, 075202), on each method's anharmonic curves. All take HSE06's electron–phonon coupling with the bands within 26 meV of the edge, uncorrected for the cell's charge, and a point charge's Sommerfeld factor at HSE06's harmonic mean mass. That analysis is by our own code. There is no spin–orbit coupling, dispersion term, vibrational entropy or narrowing of the gap by vibrations.", "lab_check": {"result": "This kind missed most of the marks that were set before it was compared with measurements. Only its levels passed. The figures are HSE06's, mostly for Si, Ge and GaN, and no gate oxide or silicon nitride was checked.", "levels": "Passed in HSE06 and DD-r²SCAN, and missed in the other two. 55 of 57 were found, and missed by 0.13 eV on average (10% of the gap), and by up to 0.67. DD-r²SCAN's missed by 0.13, HISS's by 0.18 and r²SCAN's by 0.28. Differences within a host missed by 0.14 eV, which is 90% of their mean size, though those over 0.2 eV had the right sign in 93% of pairs. The only three in oxides (Ga₂O₃ and ZnO) were all about 0.4 eV too shallow (34 to 71% of their depth). HSE06's gaps of GaN and AlN are 8% too narrow, and the other hybrids' 5 to 16% too wide. Oxides' gaps may be further off.", "relaxation_energies": "Missed. 20 were too large by 0.17 eV on average (53% of the measured mean), as an offset and not a factor, and the other hybrids' were larger still. In GaN about 0.07 eV of that comes from how the measured ones are defined. Changes within a host were good to 28%, and those over 0.1 eV had the right sign in 96% of pairs. Ten phonon energies were 37% too low, largely as they leave out the ions beyond the cell.", "light": "Missed. All 16 energies were too low, by 0.45 eV on average (17%; DD-r²SCAN's missed by 12% and HISS's by 11%) and by up to 1.3 in ZnO, though changes over 0.2 eV within a host all had the right sign. Ten widths in GaN were within 11% on average, but their order was unreliable.", "cross_sections": "Missed badly. 30 of 44 got a value. The 16 that release under three times their relaxation energy were off by a median factor of 10, and by up to 10⁵. The other 14 were off by a median factor of about 6,000, and by up to 10¹⁰ or more, nearly all too low, as were all 7 at attractive centres.", "barriers": "Missed. The cross-sections' own had a value for only 11, which missed by 0.02 eV on average, or as much as their size. Of the 16 classical barriers on the curves, 8 were under 0.1 eV, and the rest were 0.12 to 2.3 eV. So a high barrier or a small cross-section here doesn't show that the real capture is slow."}, "known_error": "A random sample, of 69 levels of 25 defects, was repeated in HSE06 in a cell about twice as large, at one k-point. In gaps over 2 eV the levels moved by 0.3% of the gap on average, the relaxation energies by 1.5% of their mean and the barriers by 5% of theirs. In narrower gaps those were 1.3%, 7% and 27%, the last mostly in a few cases. Cross-sections typically moved under twofold, but at worst by over 10⁵ (in Ge). By the later, fuller set of those repeats, about one in nine distances between the minima, and one in seven Huang–Rhys factors, moved by 10% or more. Searching 26 crossings in all coordinates changed their barriers by about 20% of their mean, and lowered 5 by over 0.1 eV. In a small cell, VASP's HSE06 repeated 172 sums of the two relaxation energies to 0.3% of their mean in the wider gaps, and to 0.5% in the narrower. In one more it ended in another electronic state, and was 55% higher. A barrier that rests on an extended curve is rough. Searching 47 defects again, with three times the random moves, found a state that was over 0.1 eV lower at 5 of their 154 stable charges (3%), all in oxides.", "definitions": "Q is the mass-weighted distance along the straight line from the higher charge's minimum (x = 0) to the lower's (x = 1). A charge's relaxation energy is its energy at the other's structure above its own minimum. Its phonon energy is from the cell's curvature along Q about that minimum, and its Huang–Rhys factor counts the phonons in its relaxation. A barrier on the curves is the least classical energy at which the two states meet, with the carrier at its band's edge. Tunnelling or a crossing off the line can make a real activation energy far lower, and a repulsive centre's field adds to it. Marcus's is (released − λ)²/4λ, for the mean relaxation energy λ, where the two are within twofold. A capture is inverted if it releases more than the final charge's relaxation energy. Light's energies are vertical ones, between the level and that band's edge. They're given where they lie in the gap and both charges keep the carrier on the defect, and don't show that it glows. A width is at half height, for a Gaussian. It takes one vibration along the line for all those in the cell, and so is narrower than they would give wherever soft and stiff ones both take part. A cross-section is for direct capture by many phonons alone, into one final structure, and is the coefficient over √(3kT/m), with the density-of-states mass. It leaves out capture through excited or hydrogen-like states, other vibrations, Auger capture and light, so a real one can be far larger. The carrier is taken to be in its band, though many oxides trap holes by themselves. A host's atom between the sites, with an empty site beside it, has sometimes just swung aside by about 1 Å, with its bonds whole. A small v is a vacancy.", "notes_with_values_in_HSE06_unless_they_name_another_method": ["This host has a very soft polar vibration, so its values depend more than most on the cell and the lattice.", "In this host HSE06 traps a hole with no defect, about 0.23 eV from its band's edge, and an electron about 0.21 eV from its own. So a defect binds one only by as much as its level is deeper than that.", "Some of these results are doubtful; see the notes after them."], "band_gap_eV": {"HSE06": 3.42, "DD-r²SCAN": 3.47, "HISS": 4.16, "r²SCAN": 2.22}, "level_above_valence_band_eV": {"HSE06": 1.16, "DD-r²SCAN": 1.2, "HISS": 1.48, "r²SCAN": 0.68}, "distance_between_the_minima_u½Å": {"HSE06": 3.35, "DD-r²SCAN": 2.86, "HISS": 2.95, "r²SCAN": 2.08}, "longest_move_of_an_atom_Å": {"HSE06": 0.27, "DD-r²SCAN": 0.26, "HISS": 0.29, "r²SCAN": 0.19}, "part_of_each_relaxation_energy_from_ions_beyond_the_cell_eV": 0.26, "states": [{"charge": -1, "net_spin_μB": 0, "structure_in_HSE06": "One Ag lies on a 6-fold site of Ti, with 6 O at 2.02 to 2.22 Å.", "relaxation_energy_eV": {"HSE06": 1.02, "DD-r²SCAN": 0.96, "HISS": 1.18, "r²SCAN": 0.77}, "phonon_energy_meV": {"HSE06": 33, "DD-r²SCAN": 36, "HISS": 43, "r²SCAN": 38}, "Huang_Rhys_factor": {"HSE06": 26.0, "DD-r²SCAN": 22.0, "HISS": 24.0, "r²SCAN": 16.0}}, {"charge": -2, "net_spin_μB": 1, "structure_in_HSE06": "One Ag lies on a 6-fold site of Ti, with 6 O at 2.10 to 2.30 Å.", "relaxation_energy_eV": {"HSE06": 1.13, "DD-r²SCAN": 1.07, "HISS": 1.3, "r²SCAN": 0.88}, "phonon_energy_meV": {"HSE06": 25, "DD-r²SCAN": 27, "HISS": 31, "r²SCAN": 29}, "Huang_Rhys_factor": {"HSE06": 38.0, "DD-r²SCAN": 33.0, "HISS": 36.0, "r²SCAN": 24.0}}], "electron_capture": {"reaction": "Ag_Ti(-1) + e⁻ → Ag_Ti(-2)", "centre": "repulsive", "energy_released_eV": {"HSE06": 2.26, "DD-r²SCAN": 2.28, "HISS": 2.67, "r²SCAN": 1.54}, "barrier_rests_on_an_extended_curve_in": "DD-r²SCAN", "barrier_on_the_curves_eV": {"HSE06": 0.31, "DD-r²SCAN": 0.37, "HISS": 0.4, "r²SCAN": 0.12}, "Marcus's_barrier_eV": {"HSE06": 0.33, "DD-r²SCAN": 0.39, "HISS": 0.41, "r²SCAN": 0.16}, "emitted_light_eV": {"HSE06": 1.13, "DD-r²SCAN": 1.21, "HISS": 1.37, "r²SCAN": 0.66}, "its_width_at_0_K_eV": {"HSE06": 0.54, "DD-r²SCAN": 0.54, "HISS": 0.6, "r²SCAN": 0.52}, "absorbed_light_that_frees_the_carrier_eV": {"HSE06": 3.27, "DD-r²SCAN": 3.24, "HISS": 3.85}, "doubts_on_the_cross_section": "With the coupling at Ag_Ti(-1) instead, HSE06 gives 2.4e-20 cm².", "direct_multiphonon_cross_section_at_300_K_cm²": {"HSE06": 6.7e-19, "DD-r²SCAN": 2.1e-19, "HISS": 1e-19, "r²SCAN": 2e-17}, "its_range_among_the_hybrids_in_decades": 0.8, "in_HSE06": {"coupling_eV_per_u½Å": 0.0066, "coupling_taken_at": "Ag_Ti(-2)", "Sommerfeld_factor_at_300_K": 0.88, "coefficient_at_300_K_cm³_per_s": 8.3e-12, "cross_section_cm²": {"150 K": 2.6e-19, "450 K": 1.8e-18}, "its_activation_energy_near_300_K_eV": 0.06}}, "hole_capture": {"reaction": "Ag_Ti(-2) + h⁺ → Ag_Ti(-1)", "centre": "attractive", "energy_released_eV": {"HSE06": 1.16, "DD-r²SCAN": 1.2, "HISS": 1.48, "r²SCAN": 0.68}, "barrier_on_the_curves_eV": {"HSE06": 0.01, "DD-r²SCAN": 0.03, "HISS": 0.05, "r²SCAN": 0.0}, "Marcus's_barrier_eV": {"HSE06": 0.0, "DD-r²SCAN": 0.01, "HISS": 0.01, "r²SCAN": 0.01}, "emitted_light_eV": {"HSE06": 0.14, "DD-r²SCAN": 0.24, "HISS": 0.3}, "absorbed_light_that_frees_the_carrier_eV": {"HSE06": 2.29, "DD-r²SCAN": 2.26, "HISS": 2.78, "r²SCAN": 1.55}, "doubts_on_the_cross_section": "The coupling along the line is very weak, as it is where symmetry forbids it, so other vibrations, or a band just past the edge, may carry the capture. An attractive centre often captures much faster through its hydrogen-like states.", "direct_multiphonon_cross_section_at_300_K_cm²": {"HSE06": 3.3e-17, "DD-r²SCAN": 1.6e-17, "HISS": 1.1e-17, "r²SCAN": 1.5e-17}, "its_range_among_the_hybrids_in_decades": 0.5, "in_HSE06": {"coupling_eV_per_u½Å": 0.0008, "coupling_taken_at": "Ag_Ti(-1)", "Sommerfeld_factor_at_300_K": 1.6, "coefficient_at_300_K_cm³_per_s": 2.4e-10, "cross_section_cm²": {"150 K": 5.4e-17, "450 K": 2.5e-17}, "its_activation_energy_near_300_K_eV": -0.02}}, "agreement_between_methods": {"the_level_lies": {"in the gap's lower half": "HSE06, DD-r²SCAN, HISS and r²SCAN"}, "the_lower_barrier_on_the_curves_is": {"the hole's": "HSE06, DD-r²SCAN, HISS and r²SCAN"}, "the_electron's_capture_is": {"inverted": "HSE06, DD-r²SCAN, HISS and r²SCAN"}, "the_hole's_capture_is": {"inverted": "HSE06, DD-r²SCAN and HISS", "not inverted": "r²SCAN"}, "range_of_λ_among_the_hybrids_as_percent_of_its_mean": 20}, "atoms_in_HSE06": {"orbital_that_takes_the_carrier": "By Löwdin's projections at x = 0.5 and one k-point, which can make like atoms differ, it has 36% on Ag1 (mostly d), 14% on O1 (mostly p), 14% on O2 (mostly p), 9% on O4 (mostly p) and 9% on O3 (mostly p), and 1% on the half of the atoms that is furthest from the defect.", "bonds_and_near_distances_that_change_most_Å_from_-1_to_-2": ["O3–Ag1 2.023 → 2.296", "O4–Ag1 2.023 → 2.296", "Ti3–O4 2.010 → 1.853", "Ti1–O3 2.000 → 1.850", "Ti2–O1 2.011 → 1.865", "Ti4–O2 2.013 → 1.870"], "columns": "atom | place at x = 0, in Å from the defect's middle | move to x = 1, in Å | moments at x = 0 and 1, in μB | Bader charges likewise", "nearest_atoms": ["Ag1 | 0.00 0.00 0.00 | 0.00 0.00 0.00 | 0.00 0.53 | 1.35 1.16", "O1 | 0.91 -0.91 1.56 | 0.02 -0.02 0.08 | 0.00 0.13 | -1.08 -1.13", "O2 | -0.91 0.92 -1.55 | -0.02 0.02 -0.08 | 0.00 0.13 | -1.08 -1.13", "O3 | 0.92 -0.91 -1.56 | 0.11 -0.11 -0.23 | 0.00 0.02 | -1.08 -1.14", "O4 | -0.92 0.92 1.55 | -0.11 0.11 0.23 | 0.00 0.02 | -1.08 -1.13", "O5 | -1.56 -1.56 0.00 | 0.06 0.06 0.00 | 0.00 0.04 | -1.12 -1.13", "O6 | 1.57 1.57 0.00 | -0.06 -0.06 0.00 | 0.00 0.04 | -1.12 -1.13", "Ti1 | 2.37 -2.28 -1.46 | -0.05 -0.02 0.00 | 0.00 0.00 | 2.45 2.44", "Ti2 | 2.32 -2.34 1.47 | -0.08 0.10 -0.01 | 0.00 0.01 | 2.45 2.44", "Ti3 | -2.35 2.32 1.46 | 0.04 0.00 0.00 | 0.00 0.00 | 2.45 2.44", "Ti4 | -2.29 2.38 -1.47 | 0.04 -0.13 0.01 | 0.00 0.01 | 2.45 2.44"]}, "curves_in_HSE06": {"columns": "x | Q in u½Å | the cell's energy in eV above its own minimum, of Ag_Ti(-1) | of Ag_Ti(-2). Brackets mark a point that the curve leaves out, as one charge's electrons are changing their state there or before it, and a dash one that wasn't obtained.", "points": ["-1.05 | -3.51 | 2.646 | –", "-0.81 | -2.73 | 1.439 | (3.653)", "-0.57 | -1.91 | 0.635 | 2.836", "-0.34 | -1.14 | 0.201 | 1.858", "0.00 | 0.00 | 0.000 | 0.871", "0.25 | 0.84 | 0.081 | 0.427", "0.50 | 1.68 | 0.277 | 0.170", "0.75 | 2.51 | 0.517 | 0.043", "1.00 | 3.35 | 0.759 | 0.000", "1.46 | 4.91 | 1.330 | 0.224", "1.74 | 5.83 | 1.867 | 0.623", "2.07 | 6.93 | 2.796 | 1.412", "2.41 | 8.08 | (4.118) | 2.613"]}, "repeats": {"HSE06_in_78_sites_at_one_k_point": {"level_above_valence_band_eV": 1.16, "distance_u½Å": 2.82, "relaxation_energies_eV": [1.03, 1.11], "barriers_eV": {"electron": 0.31, "hole": 0.01}, "sum_of_that_cell's_own_two_relaxation_energies_at_those_structures_eV": {"HSE06 in our DFT code": 1.514, "HSE06 in VASP 6.6.1, at 600 eV": 1.505, "the RPA on HSE06's orbitals, in our DFT code, for which one k-point is rough, above all in a narrow gap": 1.442}}, "HSE06_in_324_sites_at_one_k_point": {"level_above_valence_band_eV": 1.23, "distance_u½Å": 5.58, "relaxation_energies_eV": [1.04, 1.16], "barriers_eV": {"electron": 0.27, "hole": 0.02}, "cross_sections_at_300_K_cm²": {"electron": 5.6e-19, "hole": 5.3e-16}}, "electron's_barrier_in_HSE06_by_a_search_in_all_coordinates_eV": "0.27, by extrapolation", "hole's_barrier_in_HSE06_by_a_search_in_all_coordinates_eV": "0.01, by extrapolation"}, "host_crystal": {"primitive_cell_Å": ["0.0000 0.0000 2.9532", "4.5962 0.0000 0.0000", "0.0000 4.5962 0.0000"], "supercell_matrix": [[3, 0, 2], [-3, 2, 0], [-3, 0, 2]], "nearest_image_Å": 12.8, "means_over_directions_in_r²SCAN": {"optical_permittivity": 7.0, "static_permittivity": 562.0, "mean_longitudinal_optical_phonon_meV": 95}, "masses_of_one_band_and_valley_in_HSE06": {"electron": {"density_of_states": 0.89, "harmonic_mean": 0.84}, "hole": {"density_of_states": 2.6, "harmonic_mean": 2.6}}}, "notes_on_the_results": {"notes_with_values_in_HSE06_unless_they_name_another_method": ["In the search for starts Ag_Ti(-1) had another spin within 0.1 eV, so its spin is undecided.", "At the other charge's structure Ag_Ti(-1) has a lower electronic state than the one whose values are given: by 0.15 eV in HSE06 (net spin 2 μB), 0.23 eV in DD-r²SCAN (net spin 2 μB), 0.25 eV in HISS (net spin 2 μB) and 0.13 eV in r²SCAN (net spin 2 μB).", "This Ag_Ti(-2) lies 0.04 eV above the lowest that was found at that charge. The level between the two charges' lowest states is at 1.12 eV from the valence band's edge.", "When the lowest Ag_Ti(-2) was given a hole, it relaxed to a state 0.07 eV above the lowest Ag_Ti(-1)."]}, "run_times": ["HSE06 relaxation and search for lower electronic states in our DFT code, 4 runs (144 atoms): 37 to 50 s each on one H100.", "HSE06 in our DFT code: both charges' relaxations, the points of both curves, and the searches for lower electronic states, 3 runs (78 to 324 atoms): 130 to 985 s each on one H100.", "HSE06 relaxation of the perfect supercell, and band edges in the primitive cell, in our DFT code (144 atoms): 18 s on one H200.", "HSE06 electron–phonon couplings with the band edges in our DFT code, 2 runs (144 to 324 atoms): 121 to 645 s each on one H100.", "DD-r²SCAN in our DFT code: both charges' relaxations, the points of both curves, and the searches for lower electronic states (144 atoms): 303 s on one H100.", "DD-r²SCAN relaxation of the perfect supercell, and band edges in the primitive cell, in our DFT code (144 atoms): 30 s on one H200.", "HISS in our DFT code: both charges' relaxations, the points of both curves, and the searches for lower electronic states (144 atoms): 381 s on one H100.", "HISS relaxation of the perfect supercell, and band edges in the primitive cell, in our DFT code (144 atoms): 29 s on one H100.", "r²SCAN in our DFT code: both charges' relaxations, the points of both curves, and the searches for lower electronic states (144 atoms): 1,389 s on 32 vCPUs (AMD EPYC 9755).", "r²SCAN relaxation of the perfect supercell, and band edges in the primitive cell, in our DFT code (144 atoms): 14 s on 32 vCPUs (AMD EPYC).", "HSE06 relaxation of the perfect supercell, and band edges in the primitive cell, in our DFT code, 2 runs (78 to 324 atoms): 12 to 20 s each on one H100.", "HSE06 search for the two states' crossing in all coordinates, in our DFT code, 2 runs (144 atoms): 434 to 483 s each on one H100.", "two points in the RPA on HSE06's orbitals in our DFT code, in the small cell, 2 runs (78 atoms): 115 to 182 s each on one H100."]}